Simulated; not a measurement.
{"material": "amorphous Al₀.₆Ge₀.₄O₁.₇ on GaN", "family": "amorphous insulators on GaN and silicon carbide", "design": {"channel": "GaN", "host": "Al", "guest": "Ge", "share": 0.4, "nitrogen": 0}, "what": "one cell of amorphous Al₀.₆Ge₀.₄O₁.₇", "formula": "Al26Ge17O73", "method": "Quenched from the melt with the learned potential PET-MAD, which also gave the vibrations, and relaxed with its cell in r²SCAN (our DFT code). The gap with vibrations is from one snapshot, so its difference from the gap at rest is noisy. A gap is at Γ. It passes over one filled level for every 20 anions, and up to as many empty ones that are spread over fewer than ten atoms. The optical permittivity is from r²SCAN in VASP.", "check_against_measurements": {"summary": "Barriers for holes were compared with 18 photoemission values from three groups, mostly of simple oxides on GaN. A change of insulator within one group's values was 0.63 eV off, against 1.03 eV for predicting no change, but among the metal oxides alone it was hardly better than predicting no change. Barriers for electrons failed the same check (1.6 eV off, no better than no change), and oxynitrides, the interface's own dipole and the other properties are unchecked.", "properties": {"barrier for holes": {"bar": "missed, with an error in a change of 0.63 eV, where 0.5 was allowed and predicting no change gives 1.03", "least_change_taken_as_resolved": "0.65 eV"}}, "failed": {"barrier for electrons": "an error in a change of 1.63 eV, against a bar of 0.50 and 1.60 for predicting no change"}}, "known_limit": "Against 12 measured cases on GaN and SiC, ten of this method's conduction edges were within about 0.8 eV, as often high as low. MgO's was about 3 eV too low, and that of an oxide of Al and Ti 1.5 eV too high. So a change in the barrier for electrons between insulators was no better than predicting none.", "caveats": ["By our own rule, a cell is partly crystallised if its cations' strongest Bragg peak is over half a perfect crystal's. Glassy ones have 0.15 to 0.4 of it, and some lie between.", "The hybrid's gaps of these glasses can miss those of real films by about 2 eV either way. Silica's is 9.9 eV against a measured 8.9 (Afanas'ev and Stesmans, 2000), and MgO's barriers on GaN are 2.3 eV for holes and 0.1 for electrons, against a measured 1.2 and 2.8 (Supardan and colleagues, 2019)."], "quench_ps": 14.1, "partly_crystallised": false, "density_g_cm3": 3.356, "optical_permittivity_zz": 2.629, "gap_ev": {"r2scan": 3.649, "hse06": 4.81, "dielectric_dependent_pbe0": 6.913, "dielectric_dependent_pbe0_with_vibrations": 6.841}, "cations": {"Al": {"anions_around": 4.462, "median_bond_angstrom": 1.816}, "Ge": {"anions_around": 4.059, "median_bond_angstrom": 1.759}}, "largest_force_left_ev_angstrom": 0.043, "structure_from_learned_potential": {"lattice_angstrom": [[11.517, 0.0, 0.0], [0.0, 11.517, 0.0], [0.0, 0.0, 11.517]], "sites_fractional": [["O", 0.0307, 0.7802, 0.0878], ["Al", 0.4028, 0.2285, 0.8685], ["O", 0.3152, 0.6131, 0.0938], ["O", 0.6984, 0.364, 0.5951], ["Al", 0.5836, 0.4591, 0.5459], ["O", 0.782, 0.7527, 0.7448], ["Ge", 0.0376, 0.6464, 0.0243], ["Ge", 0.9135, 0.6789, 0.7932], ["Ge", 0.4507, 0.5066, 0.7948], ["O", 0.2618, 0.2096, 0.7986], ["O", 0.5429, 0.4007, 0.2059], ["Al", 0.1873, 0.5826, 0.7834], ["O", 0.2891, 0.0429, 0.5687], ["Ge", 0.0128, 0.9638, 0.8111], ["O", 0.3897, 0.0207, 0.1882], ["Ge", 0.1042, 0.7354, 0.4005], ["Al", 0.3902, 0.7287, 0.3602], ["Al", 0.3673, 0.1678, 0.1751], ["O", 0.8197, 0.9756, 0.9916], ["Ge", 0.269, 0.9, 0.5318], ["O", 0.6302, 0.1075, 0.5681], ["O", 0.6688, 0.3587, 0.0233], ["O", 0.3409, 0.8675, 0.4038], ["O", 0.4809, 0.4899, 0.6503], ["O", 0.4396, 0.2035, 0.0269], ["Ge", 0.9035, 0.0531, 0.5154], ["O", 0.4825, 0.7024, 0.4801], ["O", 0.8011, 0.8471, 0.191], ["Ge", 0.4727, 0.7843, 0.6068], ["O", 0.0463, 0.6201, 0.7083], ["O", 0.8992, 0.9389, 0.6135], ["Ge", 0.8661, 0.724, 0.2466], ["O", 0.0187, 0.3543, 0.2436], ["O", 0.0147, 0.0396, 0.4158], ["O", 0.4211, 0.2581, 0.2885], ["O", 0.1563, 0.3345, 0.0409], ["O", 0.6828, 0.9821, 0.7604], ["Al", 0.7727, 0.8864, 0.6751], ["Ge", 0.7296, 0.8737, 0.0596], ["O", 0.0539, 0.9879, 0.1637], ["O", 0.6003, 0.9446, 0.093], ["Al", 0.5938, 0.2152, 0.0458], ["Al", 0.9426, 0.0533, 0.0659], ["O", 0.8108, 0.552, 0.7433], ["Al", 0.4168, 0.4255, 0.3026], ["Al", 0.2079, 0.1071, 0.6765], ["Ge", 0.5051, 0.9346, 0.2131], ["O", 0.5173, 0.9346, 0.5849], ["O", 0.7819, 0.0157, 0.4174], ["O", 0.4823, 0.1317, 0.7857], ["O", 0.8938, 0.6855, 0.544], ["Al", 0.7224, 0.2255, 0.5318], ["O", 0.0868, 0.547, 0.1346], ["O", 0.5587, 0.7378, 0.7185], ["Al", 0.1238, 0.8965, 0.0543], ["Al", 0.3073, 0.7051, 0.9661], ["O", 0.5923, 0.5653, 0.8467], ["O", 0.8587, 0.0688, 0.2088], ["O", 0.158, 0.6379, 0.9227], ["O", 0.0793, 0.5919, 0.4509], ["Al", 0.5735, 0.2801, 0.3065], ["Al", 0.9282, 0.4577, 0.173], ["O", 0.22, 0.4559, 0.7087], ["Al", 0.5565, 0.0482, 0.6903], ["Al", 0.7263, 0.0986, 0.2874], ["O", 0.9395, 0.4296, 0.5902], ["O", 0.5959, 0.9879, 0.3277], ["O", 0.4721, 0.7852, 0.234], ["O", 0.7835, 0.4301, 0.2263], ["O", 0.7046, 0.8368, 0.5368], ["O", 0.7129, 0.7592, 0.9671], ["Ge", 0.7526, 0.6974, 0.4905], ["O", 0.6715, 0.5923, 0.5654], ["Al", 0.4566, 0.6551, 0.1449], ["Al", 0.7689, 0.0576, 0.8657], ["O", 0.9851, 0.8142, 0.8212], ["O", 0.889, 0.6107, 0.1556], ["O", 0.2191, 0.1869, 0.1999], ["O", 0.3404, 0.6151, 0.8237], ["O", 0.9798, 0.8014, 0.3251], ["Al", 0.2233, 0.5731, 0.206], ["O", 0.1294, 0.8351, 0.5084], ["Al", 0.5959, 0.6675, 0.9614], ["Al", 0.6352, 0.9732, 0.4775], ["O", 0.221, 0.6932, 0.3087], ["Al", 0.6748, 0.635, 0.7241], ["O", 0.6985, 0.1662, 0.945], ["Al", 0.8238, 0.4046, 0.6907], ["O", 0.8133, 0.3155, 0.8074], ["O", 0.6942, 0.2248, 0.3815], ["O", 0.6274, 0.1782, 0.1893], ["O", 0.9262, 0.6111, 0.928], ["Ge", 0.0245, 0.3155, 0.9733], ["O", 0.4158, 0.5843, 0.2859], ["O", 0.2588, 0.4288, 0.256], ["Ge", 0.9885, 0.5668, 0.5704], ["O", 0.7562, 0.6746, 0.3431], ["O", 0.1337, 0.9899, 0.7299], ["O", 0.6018, 0.5932, 0.1013], ["O", 0.4277, 0.3789, 0.8671], ["Ge", 0.157, 0.3207, 0.1972], ["O", 0.0494, 0.352, 0.8303], ["O", 0.1302, 0.2276, 0.6239], ["Al", 0.9671, 0.9822, 0.2866], ["O", 0.0518, 0.9955, 0.9584], ["O", 0.9007, 0.0633, 0.797], ["Al", 0.7959, 0.2974, 0.9518], ["O", 0.929, 0.1955, 0.0012], ["O", 0.4631, 0.7236, 0.9985], ["O", 0.3253, 0.8047, 0.6416], ["Ge", 0.6655, 0.4587, 0.1413], ["O", 0.5237, 0.4001, 0.4198], ["O", 0.9076, 0.4029, 0.025], ["Ge", 0.164, 0.3198, 0.7353], ["O", 0.8639, 0.1879, 0.5658], ["O", 0.2511, 0.8395, 0.0053]]}, "structure_after_r2scan": {"lattice_angstrom": [[11.361, -0.061, -0.163], [-0.061, 11.518, -0.38], [-0.163, -0.38, 11.752]], "sites_fractional": [["O", 0.0355, 0.7805, 0.09], ["Al", 0.404, 0.2389, 0.8654], ["O", 0.3105, 0.6202, 0.0957], ["O", 0.6948, 0.3671, 0.5951], ["Al", 0.5809, 0.4622, 0.5468], ["O", 0.7948, 0.7657, 0.7439], ["Ge", 0.0403, 0.6463, 0.0216], ["Ge", 0.9181, 0.6798, 0.7953], ["Ge", 0.4525, 0.5122, 0.793], ["O", 0.2586, 0.2174, 0.799], ["O", 0.5498, 0.4022, 0.2106], ["Al", 0.1866, 0.5818, 0.7839], ["O", 0.2863, 0.0413, 0.5759], ["Ge", 0.026, 0.9515, 0.824], ["O", 0.3896, 0.02, 0.1727], ["Ge", 0.1062, 0.7151, 0.4139], ["Al", 0.3891, 0.7286, 0.3598], ["Al", 0.3673, 0.1668, 0.16], ["O", 0.8194, 0.975, 0.0024], ["Ge", 0.2692, 0.8975, 0.5324], ["O", 0.6381, 0.1082, 0.5706], ["O", 0.6664, 0.3578, 0.0266], ["O", 0.3353, 0.8675, 0.4033], ["O", 0.4786, 0.4904, 0.6507], ["O", 0.4385, 0.2074, 0.02], ["Ge", 0.9089, 0.0533, 0.5038], ["O", 0.485, 0.7054, 0.4764], ["O", 0.83, 0.8561, 0.2069], ["Ge", 0.4779, 0.79, 0.6044], ["O", 0.0461, 0.6165, 0.7096], ["O", 0.9073, 0.9433, 0.5948], ["Ge", 0.8629, 0.7156, 0.2567], ["O", 0.0206, 0.3539, 0.2272], ["O", 0.0132, 0.0312, 0.4015], ["O", 0.4164, 0.2628, 0.2762], ["O", 0.1566, 0.3387, 0.0304], ["O", 0.6744, 0.9838, 0.7591], ["Al", 0.7947, 0.9062, 0.684], ["Ge", 0.7431, 0.8744, 0.0788], ["O", 0.0441, 0.9917, 0.1653], ["O", 0.6106, 0.9376, 0.1136], ["Al", 0.5938, 0.2167, 0.0484], ["Al", 0.9442, 0.0647, 0.0694], ["O", 0.8081, 0.5596, 0.742], ["Al", 0.4174, 0.4299, 0.2963], ["Al", 0.2061, 0.1056, 0.683], ["Ge", 0.4991, 0.9346, 0.2171], ["O", 0.5172, 0.9385, 0.5784], ["O", 0.7804, 0.0146, 0.4055], ["O", 0.4819, 0.1428, 0.7783], ["O", 0.8938, 0.6733, 0.5361], ["Al", 0.7239, 0.227, 0.5314], ["O", 0.0795, 0.5497, 0.1323], ["O", 0.5593, 0.7461, 0.7174], ["Al", 0.124, 0.9, 0.0613], ["Al", 0.3087, 0.7066, 0.971], ["O", 0.5959, 0.5779, 0.8434], ["O", 0.8488, 0.0835, 0.2048], ["O", 0.1601, 0.6281, 0.9259], ["O", 0.0881, 0.5749, 0.4658], ["Al", 0.57, 0.2839, 0.3071], ["Al", 0.9317, 0.4615, 0.1648], ["O", 0.2172, 0.4517, 0.7096], ["Al", 0.5574, 0.0552, 0.6856], ["Al", 0.7173, 0.1018, 0.287], ["O", 0.9351, 0.4229, 0.5975], ["O", 0.5836, 0.9967, 0.3345], ["O", 0.4676, 0.7873, 0.2377], ["O", 0.7925, 0.4281, 0.227], ["O", 0.7097, 0.8422, 0.5408], ["O", 0.7238, 0.7555, 0.9857], ["Ge", 0.7487, 0.7, 0.4921], ["O", 0.6691, 0.5973, 0.5659], ["Al", 0.458, 0.6539, 0.1467], ["Al", 0.7596, 0.0414, 0.8781], ["O", 0.0137, 0.8022, 0.8306], ["O", 0.8731, 0.6097, 0.1507], ["O", 0.2156, 0.1827, 0.1738], ["O", 0.3407, 0.62, 0.8243], ["O", 0.9877, 0.7678, 0.3331], ["Al", 0.2227, 0.5728, 0.2016], ["O", 0.1291, 0.8264, 0.5165], ["Al", 0.603, 0.6645, 0.9723], ["Al", 0.6383, 0.9726, 0.4773], ["O", 0.2236, 0.6772, 0.3219], ["Al", 0.6768, 0.6494, 0.7243], ["O", 0.6967, 0.1626, 0.9473], ["Al", 0.8188, 0.4082, 0.6956], ["O", 0.8003, 0.3195, 0.8049], ["O", 0.6866, 0.2263, 0.3851], ["O", 0.6208, 0.1787, 0.1885], ["O", 0.9241, 0.6125, 0.9254], ["Ge", 0.0214, 0.3159, 0.9631], ["O", 0.4212, 0.5856, 0.2792], ["O", 0.2607, 0.4303, 0.2421], ["Ge", 0.9859, 0.5574, 0.5721], ["O", 0.7427, 0.6847, 0.3433], ["O", 0.1361, 0.9934, 0.7423], ["O", 0.6036, 0.5898, 0.1043], ["O", 0.4325, 0.3899, 0.8673], ["Ge", 0.1589, 0.3189, 0.1816], ["O", 0.0407, 0.3527, 0.825], ["O", 0.1205, 0.2157, 0.6266], ["Al", 0.9442, 0.9837, 0.2745], ["O", 0.0563, 0.0005, 0.9668], ["O", 0.8831, 0.0036, 0.7975], ["Al", 0.7878, 0.2989, 0.9453], ["O", 0.9284, 0.1921, 0.9858], ["O", 0.4675, 0.7194, 0.0071], ["O", 0.3298, 0.8079, 0.6378], ["Ge", 0.6703, 0.4603, 0.1476], ["O", 0.5185, 0.4051, 0.4179], ["O", 0.904, 0.4021, 0.0181], ["Ge", 0.1564, 0.319, 0.7329], ["O", 0.8686, 0.1895, 0.5577], ["O", 0.2505, 0.8422, 0.0071]]}, "run_times": ["r²SCAN and HSE06 on the channel's crystal in our DFT code (4 atoms): 11 s on 16 vCPUs (Intel Xeon).", "melt, quench and vibrations of the glass with PET-MAD, 6 runs (116 atoms): 2,377 to 3,209 s each on 4 vCPUs (AMD EPYC).", "r²SCAN relaxation of the glass in our DFT code, 6 runs (116 atoms): 170 to 387 s each on 16 vCPUs (AMD EPYC, Intel Xeon).", "levels of the glass in our DFT code, once with HSE06 and twice with dielectric-dependent PBE0, 6 runs (116 atoms): 204 to 743 s each on 16 vCPUs (AMD EPYC, Intel Xeon).", "melt and quench of the insulator on the channel with PET-MAD, 10 runs (304 atoms): 1,402 to 1,992 s each on 16 vCPUs (AMD EPYC).", "r²SCAN relaxation of the stack in our DFT code, 10 runs (394 atoms): 361 to 663 s each on 16 vCPUs (AMD EPYC, Intel Xeon)."]}